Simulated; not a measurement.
{"step": "Al(CH3)3* → Al(CH3)2* + CH3*", "face": "Rh(111)", "about": "Part of a network of reactions for the thermal atomic layer deposition of Rh on itself. The slab was cut from the crystal at rev-vdW-DF2's lattice (a = 3.811 Å), and is 6.6 Å thick, with its lowest 50% of atoms held. In rev-vdW-DF2's tests of this slab with Cl, CO and an adatom, a finer k-mesh than the energies' moved an energy of adsorption by up to 0.01 eV (0.6%), a wider cell (where the site was the same) by 0.04 eV (2.1%), and more held layers by 0.06 eV (3.0%), where the percentages are of those energies' mean size. The clean slab has no moment in rev-vdW-DF2, but r²SCAN+rVV10 has a magnetic state that is 3 meV an atom lower, which isn't used.", "method": "Plane-wave PAW DFT in our DFT code. rev-vdW-DF2 made the structures and vibrations, from starts that learned potentials proposed, and r²SCAN+rVV10, optB88-vdW and RPBE are single points on those structures. optB88-vdW is close kin to rev-vdW-DF2, so their agreement shows little, and RPBE has no dispersion, so it binds large fragments too weakly. A star marks what is adsorbed. Each fragment is alone in its cell on a clean face, where a film that grows is crowded and rough. Energies are electronic, with no zero-point energy unless they say so. The slab is Rh64, with its lowest 32 atoms held, in a cell of 1.01 nm² by 25 Å, with a dipole correction. Its k-mesh is 2×2 shifted for structures and 3×3 shifted for energies, which are extrapolated from a Gaussian smearing of 0.2 eV. Each energy had a search for lower electronic states. rev-vdW-DF2's also tested for a magnet, and the other methods have spin only where it found one. Wavenumbers are with the slab held still, so by the reduced mass the stretch of a bond to one of its atoms is too low, by up to about half where that atom is much the lighter. Reactants and products are each at their lowest found, and apart, from runs that aren't among those timed here. For a metal complex that any cycle doses, a whole silane, H2, O2, O3 and N2O, that is only among the forms in which it lands from the gas. Free molecules and solids were relaxed in rev-vdW-DF2 too, in cells and meshes of their own, and each method has one cutoff for them and the slab. Atoms count as bonded within 1.22 times the sum of their covalent radii plus 0.1 Å, and hollows of different stacking aren't told apart.", "search": "The learned potential PET-MAD began 18 scans and 40 guesses with the bonds half made, and refined the lowest, which it also tried at 24 other places. Another learned potential climbed from 32 copies of the lowest tops. DFT tried 3 of the lowest paths, and a lower one may exist. Moves between sites and conformers are taken to be faster than the step. One calculator jumped between all these structures, which is the likely cause of any warning on its trajectory's energy.", "known_errors": ["Against 15 barriers of small molecules on Ru, Rh, Ir and NiAl, derived from measurements (three are those of functionals that match molecular beams, one of them RPBE), the mean absolute error was 0.41 eV (46% of the mean size) in rev-vdW-DF2, 0.50 (55%) in r²SCAN+rVV10, 0.35 (39%) in optB88-vdW and 0.16 (18%) in RPBE. On average rev-vdW-DF2 put the 7 from the gas 0.56 eV (77%) too low, the 5 splittings on the surface 0.29 eV (31%) too low and the 3 recombinations 0.28 eV (22%) too high. In rev-vdW-DF2, 29 differences between them of over 0.2 eV (0.87 on average) were 58% off, and 86% had the right sign. So rev-vdW-DF2 missed our pass mark (0.2 eV and 25%, with differences under 50% off and 85% right in sign). RPBE met it. Trends between faces are barely tested. No measured case had a halogen, a precursor or a large ligand, or was on Mo or a silicide.", "In all 26 whole reactions that were checked against tabulated enthalpies (of metal halides, carbonyls and RuO₄), all four methods put the way from the gaseous precursor to the film too far uphill, by a mean 1.6 to 1.9 eV a molecule (47% to 57% of the mean size). Their spread doesn't show this error, and how it's shared among the steps is unknown.", "A random 162 steps were searched again on PET-MAD alone, about three times as hard and from another seed. In rev-vdW-DF2 its top was over 0.1 eV lower (about 14% of a typical barrier) in 24, and that much higher in 11. Only 10 of the lower ones were converged saddles that lead to the products, and those were at most 0.5 eV lower.", "As a test of the program alone, VASP made r²SCAN+rVV10 single points on the same structures for 1099 steps of smaller fragments without spin. Its barriers differed from our DFT code's by a mean 0.004 eV (0.6% of their mean size), and by at most 0.03."], "outcome": "The top is a saddle that was converged on DFT's forces, with a negative curvature along its mode. DFT relaxations from its two sides gave the structures before and after it. Those could stop at 0.05 eV/Å, so either may be a shelf and no true minimum.", "top_above_the_reactants_eV": {"rev-vdW-DF2": 0.0, "r²SCAN+rVV10": 0.01, "optB88-vdW": 0.01, "RPBE": 0.02, "range": "0.02 eV, of values near zero (0.01 eV without RPBE)"}, "top_above_the_free_molecule_eV": {"rev-vdW-DF2": -2.22, "r²SCAN+rVV10": -2.64, "optB88-vdW": -2.15, "RPBE": -0.84, "range": "1.80 eV, 92% of their mean size (0.49 eV without RPBE)", "signs": "agree"}, "reaction_energy_eV": {"rev-vdW-DF2": -0.24, "r²SCAN+rVV10": -0.24, "optB88-vdW": -0.15, "RPBE": -0.15, "range": "0.09 eV, 46% of their mean size (0.09 eV without RPBE)", "signs": "agree"}, "rates": {"about": "By transition-state theory, at kT/h over the highest in free energy of the top and the two sides, with no tunnelling, diffusion or count of equivalent paths. Where two fragments meet, a constant is per site, and is to be multiplied by both coverages. The adsorbate's atoms vibrate harmonically on a rigid slab, with imaginary modes and those under 50 cm⁻¹ raised to that, which understates the entropy of what is loosely bound.", "°C": [200, 300, 400], "forward": {"rev-vdW-DF2_zero_point_change_to_the_top_eV": -0.01, "rev-vdW-DF2_prefactor_over_the_top_at_300_°C_per_s": "1.6e+12", "log10_rate_constant_per_s": {"rev-vdW-DF2": [12.2, 12.2, 12.2], "r²SCAN+rVV10": [12.2, 12.2, 12.2], "optB88-vdW": [12.2, 12.2, 12.2], "RPBE": [12.1, 12.1, 12.1], "range": [0.1, 0.1, 0.1], "range_without_RPBE": [0.0, 0.0, 0.0]}}, "backward": {"rev-vdW-DF2_zero_point_change_to_the_top_eV": 0.05, "rev-vdW-DF2_prefactor_over_the_top_at_300_°C_per_s": "1.7e+12", "log10_rate_constant_per_s": {"rev-vdW-DF2": [9.1, 9.6, 10.0], "r²SCAN+rVV10": [9.1, 9.6, 10.0], "optB88-vdW": [9.9, 10.3, 10.6], "RPBE": [9.8, 10.2, 10.5], "range": [0.8, 0.7, 0.6], "range_without_RPBE": [0.8, 0.7, 0.6]}}, "from_the_gas": {"about": "Of an ideal gas that is trapped at every collision, and then either leaves or takes this step, on 15 sites a nm².", "collisions_per_site_and_s_at_10_Pa": [9500.0, 8600.0, 8000.0], "log10_chance_per_collision": {"rev-vdW-DF2": [0.0, 0.0, 0.0], "r²SCAN+rVV10": [0.0, 0.0, 0.0], "optB88-vdW": [0.0, 0.0, 0.0], "RPBE": [0.0, 0.0, -0.2], "range": [0.0, 0.0, 0.2], "range_without_RPBE": [0.0, 0.0, 0.0]}}}, "in_rev-vdW-DF2": {"apart": {"Al(CH3)3*": "Al to 3 Rh; C to 1 Rh (×2)", "Al(CH3)2*": "Al to 3 Rh; C to 1 Rh", "CH3*": "C to 3 Rh"}, "along_the_path": {"before": {"eV_against_the_top_on_the_structures_mesh": 0.0, "parting_Al1–C6_Å": 2.33, "bonded": "Al to 3 Rh; C to 1 Rh (×2)"}, "top": {"eV_against_the_top_on_the_structures_mesh": 0.0, "parting_Al1–C6_Å": 2.46, "bonded": "Al to 3 Rh; C to 1 Rh (×2)"}, "after": {"eV_against_the_top_on_the_structures_mesh": -0.06, "parting_Al1–C6_Å": 2.93, "bonded": "Al to 3 Rh; C to 1 Rh; C to 2 Rh; H to 1 Rh"}}, "at_the_top": {"bonds_to_the_slab_Å": {"Al1–Rh(s)": [2.45, 2.48, 2.5], "C2–Rh(s)": [2.16], "C6–Rh(s)": [2.15]}, "own_bonds_Å": {"Al1–C2": 2.33, "Al1–C6": 2.46, "Al1–C10": 1.96}, "bader_charge_e": 0.82, "bader_charges_e": {"Al1": 2.12, "C2": -0.37, "C6": -0.3, "C10": -0.7}, "work_function_eV": {"clean": 5.43, "with_it": 4.74}, "d_band_centre_of_the_bonded_atoms_when_clean_eV": -1.77, "largest_move_of_a_slab_atom_Å": 0.21, "wavenumbers_cm-1": "29i 62 93 103 121 142 155 163 174 185 206 279 403 411 605 632 639 668 670 699 712 1175 1184 1206 1355 1364 1366 1390 1395 1408 2746 2856 2884 2889 2933 2986 2988 3012 3016", "structure_Å": "Al1 0.00 0.00 1.99; C2 0.26 2.30 2.29; H3 -0.72 2.40 2.78; H4 0.96 1.79 2.99; H5 0.69 3.32 2.21; C6 2.32 -0.79 2.20; H7 3.43 -0.83 2.11; H8 2.02 -1.72 2.71; H9 2.17 0.07 2.88; C10 -0.60 -0.51 3.78; H11 -0.67 -1.61 3.85; H12 0.07 -0.16 4.58; H13 -1.60 -0.10 3.97; Rh(s) 0.15 1.74 0.20; Rh(s) 1.56 -0.69 0.19; Rh(s) -1.25 -0.68 -0.01"}}, "run_times": ["a search for a fragment's poses with the learned potential PET-MAD (77 atoms): 932 s on 16 vCPUs (AMD EPYC).", "a search for a step's saddles with the learned potential PET-MAD (77 atoms): 1,251 s on 16 vCPUs (Intel Xeon).", "rev-vdW-DF2 search for a saddle and its ends in our DFT code, with the learned potential PET-MAD choosing the steps (77 atoms): 1,976 s on 16 vCPUs (Intel Xeon).", "rev-vdW-DF2 relaxation of a slab in our DFT code (64 atoms): 27 s on 16 vCPUs (AMD EPYC).", "rev-vdW-DF2 single point on a slab in our DFT code, with a search for lower electronic states, 3 runs (64 to 77 atoms): 18 to 429 s each on 16 vCPUs (AMD EPYC, Intel Xeon).", "r²SCAN+rVV10 single point on a slab in our DFT code, with a search for lower electronic states, 2 runs (64 to 77 atoms): 101 to 367 s each on 16 vCPUs (AMD EPYC, Intel Xeon).", "optB88-vdW single point on a slab in our DFT code, with a search for lower electronic states, 2 runs (64 to 77 atoms): 40 to 56 s each on 16 vCPUs (AMD EPYC).", "RPBE single point on a slab in our DFT code, with a search for lower electronic states, 2 runs (64 to 77 atoms): 29 to 78 s each on 16 vCPUs (AMD EPYC, Intel Xeon).", "searches for saddles and their ends with a learned potential, and not DFT (77 atoms): 16 s on one shared H100.", "rev-vdW-DF2 force constants of an adsorbate by finite differences in our DFT code, 3 runs (77 atoms): 415 to 810 s each on 16 vCPUs (AMD EPYC, Intel Xeon)."]}